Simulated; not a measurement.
{"formula": "Ca2Pd4CuSb3", "space_group": "P-4m2", "property": "relaxed structure and formation energy", "method": {"name": "r²SCAN", "program": "dft", "known_error": "On compounds other than oxides and halides in our tests, it missed measured formation enthalpies by 0.06 eV per atom and volumes by 1.6% on average. Its competing phases and elements may have used any of our builds. Put on one zero, their energies agreed within 0.13 meV per atom in nine of ten, but about one magnetic run in fifty ended in another state."}, "notes": ["A learned potential took the relaxation's first steps, and DFT finished it. No distortion of lower symmetry was looked for, except any that an order of spins or orbitals brings, so the crystal may be unstable against one.", "The values with spin–orbit coupling rest on a further run, with no atom moved. All the others leave it out.", "The hull is built from a list of measured and predicted phases of these elements, in the same method. Most of those were relaxed by a learned potential and then loosely by DFT, which in a few left the potential's cell as it was.", "In our tests the cohesive energies of 22 transition metals missed by 0.4 eV per atom on average, and a compound carries its elements' errors in proportion.", "The states at the Fermi level are averaged over about 0.1 eV.", "A label such as Pd1 counts that element's sites, in the structure's order.", "Our list of phases has no other structure of this formula, so none was compared."], "structure": {"cell": {"a": 4.441, "c": 10.717}, "sites": [["Ca", "2g", 0, 0.5, 0.2539], ["Pd", "1a", 0, 0, 0], ["Pd", "1b", 0.5, 0.5, 0], ["Pd", "2g", 0, 0.5, 0.6237], ["Cu", "1c", 0.5, 0.5, 0.5], ["Sb", "1d", 0, 0, 0.5], ["Sb", "2g", 0, 0.5, 0.8628]], "relaxed_in": "r²SCAN", "before_relaxation": {"source": "a calculated one from the Alexandria database", "space_group": "P-4m2", "cell": {"a": 4.486, "c": 10.769}, "sites": [["Ca", "2g", 0, 0.5, 0.2547], ["Pd", "1a", 0, 0, 0], ["Pd", "1b", 0.5, 0.5, 0], ["Pd", "2g", 0, 0.5, 0.6251], ["Cu", "1c", 0.5, 0.5, 0.5], ["Sb", "1d", 0, 0, 0.5], ["Sb", "2g", 0, 0.5, 0.8644]]}}, "values": {"formation_energy_eV_per_atom": -0.7, "energy_above_hull_meV_per_atom": 51, "cohesive_energy_eV_per_atom": 3.91, "band_gap_eV": 0.0, "states_at_fermi_level_per_eV_per_atom": 0.44, "unenhanced_sommerfeld_coefficient_mJ_per_K2_per_mol_of_atoms": 1.04, "density_g_per_cm3": 7.34, "volume_Å3_per_atom": 21.13, "magnetic_order": "none", "formation_energy_with_spin_orbit_eV_per_atom": -0.695, "band_gap_with_spin_orbit_eV": 0.0, "states_at_fermi_level_with_spin_orbit_per_eV_per_atom": 0.44, "dimensions_of_bonding": 3, "is_polar": false, "nearest_neighbours_Å": {"Pd–Sb": 2.56, "Pd–Cu": 2.59, "Ca–Sb": 3.38}, "neighbours": {"Ca": "6 Sb (4 at 3.38 and 2 at 3.45 Å), 8 Pd (4 at 3.40 and 4 at 3.51 Å) and 2 Cu at 3.45 Å", "Pd1 and Pd2": "4 Sb at 2.66 Å, 4 Pd at 3.14 Å and 4 Ca at 3.51 Å", "Pd3": "3 Sb (1 at 2.56 and 2 at 2.59 Å), 2 Cu at 2.59 Å and 4 Ca at 3.40 Å", "Cu": "4 Pd at 2.59 Å, 4 Sb at 3.14 Å and 4 Ca at 3.45 Å [distorted cuboctahedron]", "Sb1": "4 Pd at 2.59 Å, 4 Cu at 3.14 Å and 4 Ca at 3.45 Å [distorted cuboctahedron]", "Sb2": "5 Pd (1 at 2.56 and 4 at 2.66 Å) and 4 Ca at 3.38 Å"}, "lowest_mixture_of_other_formulas": [{"formula": "CaPd3Sb2", "space_group": "C2/m", "share_of_atoms": 0.6, "formation_energy_eV_per_atom": -0.744, "structure_is_from": "Alexandria"}, {"formula": "CaPdSb", "space_group": "Pnma", "share_of_atoms": 0.3, "formation_energy_eV_per_atom": -1.014, "structure_is_from": "the Materials Project"}, {"formula": "Cu", "share_of_atoms": 0.1}], "energy_above_that_mixture_meV_per_atom": 51}, "notes_on_the_results": {"notes": ["The formation energy is relative to fcc Ca, fcc Pd (ferromagnetic in r²SCAN, unlike the real metal; the moments lower that metal by about 10 meV per Pd atom), fcc Cu and rhombohedral Sb.", "No lower state came from starting with parallel or opposed spins."]}, "run_times": {"relaxation_and_ground_state": ["The learned potential PET-MAD, first guess at the structure, which DFT may not use (10 atoms): 19 s on 4 vCPUs (AMD EPYC).", "r²SCAN single point, 8 runs: from 13 s (10 atoms, 144 k-points, light settings) to 57 s (20 atoms, 72 k-points, spin-polarised, light settings) on 4 vCPUs (AMD EPYC), summing to 3.5 min.", "r²SCAN single point, 2 runs (20 atoms, 72 k-points, spin-polarised, light settings): 25 to 35 s each on 16 vCPUs (AMD EPYC).", "r²SCAN relaxation (10 atoms, 196 k-points, 4 steps): 11 s on 16 vCPUs (AMD EPYC).", "r²SCAN single point with band energies (10 atoms, 200 k-points, bands at 121 k-points): 18 s on 16 vCPUs (AMD EPYC).", "r²SCAN single point with density of states (10 atoms, 147 k-points, 1,176-point k-mesh for the density of states): 16 s on 16 vCPUs (AMD EPYC).", "r²SCAN+SOC single point with density of states (10 atoms, 147 k-points, 1,176-point k-mesh for the density of states): 60 s on 16 vCPUs (AMD EPYC).", "Together these used 59 vCPU-minutes."]}}